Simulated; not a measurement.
{"formula": "Li4SbS4", "space_group": "Cmcm", "property": "relaxed structure and formation energy", "method": {"name": "r²SCAN", "program": "dft", "known_error": "On compounds other than oxides and halides in our tests, it missed measured formation enthalpies by 0.06 eV per atom and volumes by 1.6% on average. Its competing phases and elements may have used any of our builds. Put on one zero, their energies agreed within 0.13 meV per atom in nine of ten, but about one magnetic run in fifty ended in another state."}, "notes": ["A learned potential took the relaxation's first steps, and DFT finished it. No distortion of lower symmetry was looked for, except any that an order of spins or orbitals brings, so the crystal may be unstable against one.", "The values with spin–orbit coupling rest on a further run, with no atom moved and the spins started along c. All the others leave it out.", "The hull is built from a list of measured and predicted phases of these elements, in the same method. Most of those were relaxed by a learned potential and then loosely by DFT, which in a few left the potential's cell as it was.", "A label such as Li1 counts that element's sites, in the structure's order.", "The formation energy is relative to bcc Li, rhombohedral Sb and orthorhombic S₈.", "Our list of phases has no other structure of this formula, so none was compared.", "The relaxed crystal is itself among the listed phases, one from the Materials Project.", "r²SCAN can choose the wrong magnetic order, or give one to a crystal that really has none."], "caution": "Some of these results are doubtful; see the notes after them.", "structure": {"cell": {"a": 10.613, "b": 8.804, "c": 7.809}, "sites": [["Li", "8e", 0.1517, 0, 0], ["Li", "8g", 0.1534, 0.2753, 0.25], ["Sb", "4c", 0, 0.6292, 0.25], ["S", "8f", 0, 0.2139, 0.0052], ["S", "8g", 0.2276, 0.5362, 0.25]], "relaxed_in": "r²SCAN", "before_relaxation": {"source": "a calculated one from the Alexandria database", "space_group": "Cmcm", "cell": {"a": 10.487, "b": 8.986, "c": 7.96}, "sites": [["Li", "8e", 0.1533, 0, 0], ["Li", "8g", 0.1527, 0.2709, 0.25], ["Sb", "4c", 0, 0.6398, 0.25], ["S", "8f", 0, 0.2095, 0.0095], ["S", "8g", 0.225, 0.5319, 0.25]]}}, "values": {"formation_energy_eV_per_atom": -1.037, "energy_above_hull_meV_per_atom": 86, "cohesive_energy_eV_per_atom": 3.33, "band_gap_eV": 0.47, "gap_is_direct": false, "least_direct_gap_eV": 0.65, "density_g_per_cm3": 2.53, "volume_Å3_per_atom": 20.27, "magnetic_order": "antiferromagnetic", "kind_of_order_is_decided_in_this_method": true, "net_moment_μB_per_formula_unit": 0.0, "formation_energy_with_spin_orbit_eV_per_atom": -1.034, "band_gap_with_spin_orbit_eV": 0.47, "dimensions_of_bonding": 3, "is_polar": false, "nearest_neighbours_Å": {"Li–S": 2.36, "Sb–S": 2.42}, "neighbours": {"Li1": "4 S (2 at 2.36 and 2 at 2.48 Å) [LiS₄ tetrahedron, angles 99 to 118°]", "Li2": "4 S (1 at 2.43, 1 at 2.45 and 2 at 2.57 Å) [LiS₄ tetrahedron, angles 96 to 130°]", "Sb": "4 S (2 at 2.42 and 2 at 2.55 Å) [SbS₄, with angles of 101, 111 and 143°]", "S1": "1 Sb at 2.42 Å and 4 Li (2 at 2.48 and 2 at 2.57 Å)", "S2": "4 Li (2 at 2.36, 1 at 2.43 and 1 at 2.45 Å) and 1 Sb at 2.55 Å"}, "shortest_distances_of_other_pairs_Å": {"Li–Li": 3.11, "Li–Sb": 3.52}, "lowest_mixture_of_other_formulas": [{"formula": "Li3SbS4", "space_group": "Pmn2_1", "share_of_atoms": 0.444, "formation_energy_eV_per_atom": -0.995, "structure_is_from": "the Materials Project"}, {"formula": "Li3SbS3", "space_group": "Pna2_1", "share_of_atoms": 0.389, "formation_energy_eV_per_atom": -1.103, "structure_is_from": "the Materials Project"}, {"formula": "Li2S", "space_group": "Fm-3m", "share_of_atoms": 0.167, "formation_energy_eV_per_atom": -1.511, "structure_is_from": "the Materials Project"}], "energy_above_that_mixture_meV_per_atom": 86}, "notes_on_the_results": {"notes": ["Through its 4 S, each Li shares edges with 3 Li, and corners with 6 Li (Li–S–Li 93 to 168°) and 4 Sb. Through its 4 S, Sb shares corners with 16 Li.", "The band gap is indirect, from the zone-boundary point k = (0.5, 0.5, 0.5) to a point near k = (0.55, 0, 0). The least direct gap lies at a point near k = (0.48, 0, 0). Here k is in the reciprocal axes of the conventional cell.", "In r²SCAN, a gap as narrow as this crystal's is often half the real one, or less."]}, "run_times": {"relaxation_and_ground_state": ["The learned potential PET-MAD, first guess at the structure, which DFT may not use (18 atoms): 12 s on 4 vCPUs (Intel Xeon).", "r²SCAN single point, 2 runs (18 atoms): 13 s (96 k-points, light settings) and 22 s (32 k-points, spin-polarised) on 4 vCPUs (Intel Xeon).", "r²SCAN single point, 10 runs: from 9 s (18 atoms, 96 k-points, spin-polarised, light settings) to 19 s (18 atoms, 128 k-points, spin-polarised) on 16 vCPUs, summing to 2.5 min.", "r²SCAN relaxation, 3 runs (18 atoms, 128 k-points): from 16 s (5 steps) to 35 s (spin-polarised, 6 steps) on 16 vCPUs (Intel Xeon), summing to 85 s.", "r²SCAN single point with band energies, 3 runs (18 atoms, spin-polarised): from 13 s (128 k-points, bands at 32 k-points) to 64 s (128 k-points, bands at 79 k-points) on 16 vCPUs, summing to 92 s.", "r²SCAN+SOC single point with band energies (18 atoms, 36 k-points, bands at 12 k-points): 22 s on 16 vCPUs (Intel Xeon).", "Together these used 96 vCPU-minutes."]}}